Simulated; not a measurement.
{"formula": "SmMoO4", "space_group": "C2/c", "property": "band gap", "method": {"name": "HSE06, without phonons or spin–orbit coupling", "program": "our DFT code", "known_error": "In our one test on a magnet of a 4d or 5d metal HSE06's gap was about 2 eV wider than the measured one, and in 44 magnetic insulators of 3d metals it missed by 0.7 eV on average."}, "notes": ["Whether the gap is direct is judged in the zone of the magnetic cell, which is twice as large as the crystal's primitive cell and folds its bands.", "Real 4f levels can lie within the gap, and absorb light below it.", "An atomic sphere holds only a third to three quarters of a 4d or 5d ion's spin.", "The remaining notes are on the crystal's structure and ground state.", "Sm is calculated as trivalent, with its 4f electrons held in the core, so their moment and levels are left out. Its PAW file is pslibrary's, regenerated with an added f projector that was set by agreement with VASP.", "Sm's empty 4f level may really lie below the conduction band, and narrow the gap.", "The gap in r²SCAN+U may be too narrow, but a U on Mo or W can also open a gap in a crystal that is really a metal.", "r²SCAN+U can choose the wrong magnetic order, or give one to a crystal that really has none.", "A U can give moments to a compound with one d electron that really has none, as it does the metal SrVO₃, and VO₂, whose ions really pair."], "caution": "Some of these results are doubtful; see the notes after them.", "structure": {"cell": {"a": 7.058, "b": 11.204, "c": 5.105, "beta": 130.55}, "sites": [["Sm", "4e", 0, 0.1318, 0.25], ["Mo", "4e", 0, 0.5992, 0.25], ["O", "8f", 0.1423, 0.2952, 0.6426], ["O", "8f", 0.2378, 0.4661, 0.1985]], "relaxed_in": "r²SCAN+U (U = 2.7 eV on Mo)", "starting_structure": "a calculated one from the Alexandria database"}, "values": {"band_gap_eV": 1.38, "gap_type": "direct", "least_direct_gap_eV": 1.38, "sizes_of_the_largest_moments_within_atomic_spheres_μB": {"Mo": 0.47}}, "ground_state": {"method": "r²SCAN+U", "program": "our DFT code", "energy_above_hull_meV_per_atom": 0, "band_gap_eV": 1.06, "magnetic_order_without_4f_moments": "antiferromagnetic"}, "notes_on_the_results": {"notes": ["HSE06 can hold up moments and open a false gap in a compound of a 4d or 5d metal that is really a metal, as many ruthenates and molybdates are.", "The remaining notes are on the crystal's structure and ground state.", "A U works against bonds between atoms of Mo or W, and favours moments in their place. In this crystal, atoms of Mo or W have moments, and their polyhedra share edges or faces. Not all such neighbours really bond. But if these do, their moments, their couplings and the gap may be false, and a form with shorter bonds may be more stable. An oxide may also seem much more stable than it is: of 36 with such moments, the U lowered the energy above the hull in 28, and by over 100 meV per atom in 11."]}, "run_times": {"this_property": ["Our DFT code, HSE06 single point with band energies, 2 runs (24 atoms, 24 k-points, bands at 5 k-points, spin-polarised): 7.1 to 8.3 min each on 16 vCPUs (Intel Xeon).", "Our DFT code, PBEsol+U single point, 2 runs (24 atoms, 12 k-points, spin-polarised): 34 to 35 s each on 4 vCPUs (Intel Xeon).", "Our DFT code, PBEsol+U search for the lowest filling of the orbitals (24 atoms, 12 k-points, spin-polarised, light settings): 77 s on 4 vCPUs (Intel Xeon).", "Together these used 4.3 vCPU-hours."]}}